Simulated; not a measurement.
{"formula": "Ba2SnTe2Se2", "space_group": "P2_1/m", "property": "surface energy and band edges", "of": {"face": "(0 0 1)", "termination": "Ba, with Te at 0.34 Å beneath it as cut"}, "method": {"name": "r²SCAN+rVV10 on a slab, with HSE06 for the band edges that are marked so", "program": "dft", "known_error": "In our tests on ten faces, ionisation energies were on average 0.4 eV off in HSE06 and 0.8 in r²SCAN, and up to 1.1 and 1.7 too low (MgO), and seven faces' affinities 0.3 and 0.4 eV off on average, and up to 0.9 and 1.2; the surface energy is untested."}, "notes": ["The cut breaks 7.1 Ba–Se (3.37 Å) and 3.6 Ba–Te (3.59 Å) bonds per nm², for the two new faces together.", "The slab is bare and stoichiometric. A learned potential (PET-OMat) chose its cut and starting positions, from which r²SCAN+rVV10 relaxed it, with its middle held. A reconstruction may have been missed.", "The remaining notes are on the crystal's structure and ground state.", "Without spin–orbit coupling, a narrow gap in r²SCAN+rVV10 of a compound of Sb, Te, Hg or Tl can be too wide as well as too narrow.", "With spin–orbit coupling a gap in r²SCAN+rVV10 is usually too narrow, so it needn't be nearer the real one than the gap without."], "structure": {"cell": {"a": 7.681, "b": 7.309, "c": 9.209, "beta": 107.44}, "sites": [["Ba", "2e", 0.2125, 0.25, 0.0498], ["Ba", "2e", 0.226, 0.25, 0.5604], ["Sn", "2e", 0.7702, 0.25, 0.6898], ["Te", "2e", 0.5894, 0.25, 0.3868], ["Te", "2e", 0.6021, 0.25, 0.9112], ["Se", "4f", 0.0012, 0.0105, 0.2528]], "relaxed_in": "r²SCAN+rVV10", "starting_structure": "a guess, made by putting other elements into another crystal's structure, and relaxing or resizing it with learned potentials", "slab": {"atoms": 42, "thickness_A": 26.4, "surface_cell": {"a": 7.31, "b": 7.68, "gamma": 90.0}}}, "values": {"surface_energy_J_per_m2": 0.44, "ionisation_energy_eV": 3.68, "electron_affinity_eV": 2.65, "ionisation_energy_hse06_eV": 3.88, "electron_affinity_hse06_eV": 2.45, "gap_at_face_eV": 1.03, "tensile_surface_stress_averaged_over_directions_N_per_m": 0.0, "outer_atoms_move_out_from_slab_middle_A": {"Ba": -0.36}}, "ground_state": {"method": "r²SCAN+rVV10", "program": "dft", "energy_above_hull_meV_per_atom": 0, "magnetic_order": "none"}, "notes_on_the_results": {"notes": ["The values leave out spin–orbit coupling, which takes the crystal's gap from 1.03 to 0.93 eV, and can move both band edges."]}, "run_times": {"this_property": ["The learned potential PET-OMat, first guess at the structure, which DFT may not use (14 atoms): 9 s on 4 vCPUs (AMD EPYC).", "The learned potential PET-OMat, screening and relaxations of candidate slabs, 3 runs (at most 128 atoms): from 48 s (1 face) to 4.0 min (14 faces) on 16 vCPUs, summing to 5.7 min.", "r²SCAN+rVV10 relaxation in a fixed cell, 6 runs (cell with vacuum): from 22 s (28 atoms, 6 k-points, 5 steps) to 39 s (42 atoms, 9 k-points, 4 steps) on 16 vCPUs, summing to 3.2 min.", "r²SCAN+rVV10 single point, 7 runs (cell with vacuum): from 9 s (28 atoms, 9 k-points) to 23 s (42 atoms, 9 k-points) on 16 vCPUs, summing to 2.0 min.", "r²SCAN+rVV10 single point, 5 runs: from 14 s (14 atoms, 3×3×3 k-mesh) to 31 s (28 atoms, 4 k-points, cell with vacuum) on 4 vCPUs, summing to 2.0 min.", "r²SCAN+rVV10 single point with band energies, 3 runs (42 atoms, cell with vacuum): from 51 s (9 k-points, bands at 17 k-points) to 61 s (6 k-points, bands at 14 k-points) on 16 vCPUs (AMD EPYC), summing to 2.8 min.", "r²SCAN+rVV10 single point with band energies, 2 runs (14 atoms, bands at 1 k-point): 15 s (18 k-points) and 26 s (36 k-points) on 4 vCPUs (Intel Xeon).", "HSE06 single point with band energies (14 atoms, 36 k-points, bands at 1 k-point): 18 s on 32 vCPUs (AMD EPYC).", "HSE06 single point, 3 runs (28 atoms, 4 k-points, cell with vacuum): 42 to 65 s each on 16 vCPUs (AMD EPYC), summing to 2.6 min.", "Together these used 4.7 vCPU-hours.", "These runs were for 3 cuts of its faces together."]}}